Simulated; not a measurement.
{"formula": "AgPuMo2O8", "space_group": "I-4", "property": "effective masses", "method": {"name": "r²SCAN without spin–orbit coupling or phonons, as the bare bands' conductivity masses, averaged over each edge's carriers at 300 K", "program": "The DFT code and BoltzTraP2 26.3.1"}, "notes": ["A carrier's mass is the harmonic mean over directions.", "The distance to the next band is the least at one k-point, among the states within 0.1 eV of the edge.", "The masses are averaged over magnetic domains.", "A density-of-states mass is that of one band with both spins which would hold as many carriers.", "The moments are held in their order, which a real crystal may have lost at 300 K. Another order, even of nearly the same energy, can halve or double a heavy mass.", "Values are capped at 50 mₑ. A heavier mass is only rough, and the interpolation's noise can make it far too light.", "In reality an actinide's 5f bands are much changed by spin–orbit coupling and by correlation, which are left out, so the figures for any edge that is made of them are only a rough guide.", "Coordinates of k are in the reciprocal axes of the conventional cell.", "The remaining notes are on the crystal's structure and ground state.", "A partly filled 5f shell has several states in r²SCAN, and a calculation can end in one that is up to 0.1 eV per atom above the lowest, with another gap and another ranking of the magnetic orders.", "r²SCAN puts the filled 5f levels of plutonium too high and the empty ones too low, so the real gap may be much wider than r²SCAN's, as it was by 1.5 to 2 eV in our tests of three dioxides.", "With spin–orbit coupling a gap in r²SCAN is usually too narrow, so it needn't be nearer the real one than the gap without.", "r²SCAN can choose the wrong magnetic order, or give one to a crystal that really has none."], "caution": "Some of these results are doubtful; see the notes after them.", "values": {"electron_mass_mₑ": 6.8, "electron_masses_by_direction_mₑ": {"in the ab plane": 5.2, "along c": 17}, "electron_density_of_states_mass_mₑ": 6.0, "effective_density_of_conduction_states_at_300_K_per_cm3": 3.7e+20, "conduction_bottom_at": "near k = (0, 0, 0.22)", "distance_to_the_next_conduction_band_of_its_spin_eV": 0.02, "distance_to_the_conduction_bottom_of_the_other_spin_eV": 0.13, "hole_mass_mₑ": 36, "hole_masses_by_direction_mₑ": {"in the ab plane": 27, "along c": "over 50"}, "hole_density_of_states_mass_mₑ": 17, "effective_density_of_valence_states_at_300_K_per_cm3": 1.8e+21, "valence_top_at": "near k = (0.18, 0.38, 0)", "distance_to_the_next_valence_band_of_its_spin_eV": 0.27, "distance_to_the_valence_top_of_the_other_spin_eV": 1.8}, "structure": {"cell": {"a": 5.307, "c": 11.418}, "sites": [["Ag", "2a", 0, 0, 0], ["Pu", "2c", 0, 0.5, 0.25], ["Mo", "2b", 0, 0, 0.5], ["Mo", "2d", 0, 0.5, 0.75], ["O", "8g", 0.1428, 0.2366, 0.4114], ["O", "8g", 0.1568, 0.7383, 0.8323]], "relaxed_in": "r²SCAN", "starting_structure": "a calculated one from the Open Quantum Materials Database"}, "ground_state": {"method": "r²SCAN", "program": "dft", "energy_above_hull_meV_per_atom": 13, "magnetic_order": "ferromagnetic", "kind_of_order_is_decided_in_this_method": false}, "notes_on_the_results": {"notes": ["Spin–orbit coupling, which is left out, takes much of r²SCAN's gap, so the real masses may be far from these, and even several times lighter.", "Holes, whose edge lies at a point near k = (0.18, 0.38, 0): 26.6 mₑ in the ab plane and 140 along c, with a harmonic mean of 36.4. Their density-of-states mass, that of one band with both spins which would hold as many carriers as all their valleys do, is 17.1 mₑ. At the edge's own wavevector, the next band of its spin lies 0.36 eV lower. Among the states within 0.1 eV of the edge, that vertical distance falls to about 0.27 eV. The other spin's edge lies about 1.80 eV lower.", "The gap of these bands, 0.75 eV, is well under HSE06's, 2.30, so their edges may be other states than the real ones, or have other shapes.", "The remaining notes are on the crystal's structure and ground state.", "The ground state's moments on plutonium are the spins alone, without the orbital moments that spin–orbit coupling brings. The real moments on plutonium, and their order, may be quite different, or they may vanish.", "The magnetic order is undecided, since the lowest states are too close to rank with confidence.", "A distortion to a lower symmetry strains the crystal by up to 0.3% and shifts atoms by up to 0.03 Å, which is averaged out in the structure that is given."], "on_the_method": {"known_error": "We have no test on magnets or on bands as narrow as its electrons' and holes', whose masses depend strongly on the functional, and whose real carriers often hop as small polarons."}}, "run_times": {"this_property": ["r²SCAN single point with band energies, 6 runs (12 atoms, 245 k-points, spin-polarised): from 78 s (bands at 103 k-points) to 2.8 min (bands at 320 k-points) on 16 vCPUs (Intel Xeon), summing to 10 min.", "BoltzTraP2, band interpolation and Boltzmann transport (12 atoms, 9 bands, 578 irreducible k-points): 20 s on 4 vCPUs (AMD EPYC).", "Together these used 2.8 vCPU-hours."]}}